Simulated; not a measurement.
{"material": "amorphous Hf₀.₆Mg₀.₄O₁.₆ on GaN", "family": "amorphous insulators on GaN and silicon carbide", "design": {"channel": "GaN", "host": "Hf", "guest": "Mg", "share": 0.4, "nitrogen": 0}, "what": "one periodic stack of amorphous Hf₀.₆Mg₀.₄O₁.₆ and GaN(0001), with two interfaces", "formula": "Ga120Hf27Mg18H18N120O81", "method": "Quenched from the melt with the learned potential PET-MAD, and partly relaxed in r²SCAN with the channel's inner planes held. The barriers use this stack's line-up, HSE06 edges for the channel, and dielectric-dependent PBE0 edges for the vibrating glass. The channel is two mirrored halves, whose backs are capped with hydrogen and face each other across a gap.", "check_against_measurements": {"summary": "Barriers for holes were compared with 18 photoemission values from three groups, mostly of simple oxides on GaN. A change of insulator within one group's values was 0.63 eV off, against 1.03 eV for predicting no change, but among the metal oxides alone it was hardly better than predicting no change. Barriers for electrons failed the same check (1.6 eV off, no better than no change), and oxynitrides, the interface's own dipole and the other properties are unchecked.", "properties": {"barrier for holes": {"bar": "missed, with an error in a change of 0.63 eV, where 0.5 was allowed and predicting no change gives 1.03", "least_change_taken_as_resolved": "0.65 eV"}}, "failed": {"barrier for electrons": "an error in a change of 1.63 eV, against a bar of 0.50 and 1.60 for predicting no change"}}, "known_limit": "Against 12 measured cases on GaN and SiC, ten of this method's conduction edges were within about 0.8 eV, as often high as low. MgO's was about 3 eV too low, and that of an oxide of Al and Ti 1.5 eV too high. So a change in the barrier for electrons between insulators was no better than predicting none.", "caveats": ["By our own rule, a cell is partly crystallised if its cations' strongest Bragg peak is over half a perfect crystal's. Glassy ones have 0.15 to 0.4 of it, and some lie between.", "The hybrid's gaps of these glasses can miss those of real films by about 2 eV either way. Silica's is 9.9 eV against a measured 8.9 (Afanas'ev and Stesmans, 2000), and MgO's barriers on GaN are 2.3 eV for holes and 0.1 for electrons, against a measured 1.2 and 2.8 (Supardan and colleagues, 2019)."], "against_photoemission": "This very pair wasn't compared. In the check's HfO₂ on GaN, the barrier for holes is 0.31 eV above the median of 2 series of measurements (whose values span 1.3 eV). This design may miss by another amount.", "quench_ps": 13.8, "partly_crystallised": false, "strongest_bragg_peak_of_the_cations": 0.268, "barriers_ev": {"electrons": 1.514, "holes": 1.572}, "r2scan_gap_at_one_k_point_ev": 2.362, "largest_force_left_ev_angstrom": 0.107, "structure_from_learned_potential": {"lattice_angstrom": [[9.567, 5.524, 0.0], [-9.567, 5.524, 0.0], [0.0, 0.0, 46.572]], "sites_fractional": [["Ga", 0.0008, 0.4948, 0.6015], ["Ga", 0.1742, 0.8356, 0.6029], ["Ga", 0.9985, 0.9983, 0.6032], ["Ga", 0.1677, 0.3304, 0.6036], ["Ga", 0.3338, 0.6678, 0.6027], ["Ga", 0.3357, 0.1691, 0.6023], ["Ga", 0.5002, 0.4999, 0.5998], ["Ga", 0.6688, 0.8301, 0.6018], ["Ga", 0.5048, 0.9986, 0.6013], ["Ga", 0.664, 0.3318, 0.6016], ["Ga", 0.8415, 0.6692, 0.6034], ["Ga", 0.8331, 0.1675, 0.5997], ["N", 0.1662, 0.6648, 0.5885], ["N", 0.3386, 0.0033, 0.5891], ["N", 0.1659, 0.164, 0.5892], ["N", 0.3304, 0.4987, 0.5889], ["N", 0.5026, 0.8317, 0.5879], ["N", 0.5, 0.3332, 0.5875], ["N", 0.6728, 0.6649, 0.5884], ["N", 0.8342, 0.9996, 0.5885], ["N", 0.667, 0.1679, 0.5877], ["N", 0.8336, 0.498, 0.5895], ["N", 0.0066, 0.8368, 0.5891], ["N", 0.0031, 0.331, 0.5879], ["Ga", 0.1669, 0.6667, 0.5468], ["Ga", 0.3338, 0.0005, 0.5469], ["Ga", 0.1662, 0.1662, 0.5471], ["Ga", 0.3321, 0.4997, 0.5468], ["Ga", 0.5003, 0.8329, 0.5465], ["Ga", 0.4998, 0.3329, 0.5461], ["Ga", 0.6682, 0.6667, 0.5466], ["Ga", 0.8337, 0.9996, 0.5466], ["Ga", 0.6663, 0.1668, 0.5461], ["Ga", 0.8333, 0.5001, 0.547], ["Ga", 0.0011, 0.8341, 0.5471], ["Ga", 0.0011, 0.3334, 0.5463], ["N", 0.0, 0.5, 0.533], ["N", 0.1667, 0.8333, 0.533], ["N", 0.0, 0.0, 0.533], ["N", 0.1667, 0.3333, 0.533], ["N", 0.3333, 0.6667, 0.533], ["N", 0.3333, 0.1667, 0.533], ["N", 0.5, 0.5, 0.533], ["N", 0.6667, 0.8333, 0.533], ["N", 0.5, 0.0, 0.533], ["N", 0.6667, 0.3333, 0.533], ["N", 0.8333, 0.6667, 0.533], ["N", 0.8333, 0.1667, 0.533], ["Ga", 0.0, 0.5, 0.4909], ["Ga", 0.1667, 0.8333, 0.4909], ["Ga", 0.0, 0.0, 0.4909], ["Ga", 0.1667, 0.3333, 0.4909], ["Ga", 0.3333, 0.6667, 0.4909], ["Ga", 0.3333, 0.1667, 0.4909], ["Ga", 0.5, 0.5, 0.4909], ["Ga", 0.6667, 0.8333, 0.4909], ["Ga", 0.5, 0.0, 0.4909], ["Ga", 0.6667, 0.3333, 0.4909], ["Ga", 0.8333, 0.6667, 0.4909], ["Ga", 0.8333, 0.1667, 0.4909], ["N", 0.1667, 0.6667, 0.4772], ["N", 0.3333, 1.0, 0.4772], ["N", 0.1667, 0.1667, 0.4772], ["N", 0.3333, 0.5, 0.4772], ["N", 0.5, 0.8333, 0.4772], ["N", 0.5, 0.3333, 0.4772], ["N", 0.6667, 0.6667, 0.4772], ["N", 0.8333, 1.0, 0.4772], ["N", 0.6667, 0.1667, 0.4772], ["N", 0.8333, 0.5, 0.4772], ["N", 0.0, 0.8333, 0.4772], ["N", 1.0, 0.3333, 0.4772], ["Ga", 0.1667, 0.6667, 0.4352], ["Ga", 0.3333, 1.0, 0.4352], ["Ga", 0.1667, 0.1667, 0.4352], ["Ga", 0.3333, 0.5, 0.4352], ["Ga", 0.5, 0.8333, 0.4352], ["Ga", 0.5, 0.3333, 0.4352], ["Ga", 0.6667, 0.6667, 0.4352], ["Ga", 0.8333, 1.0, 0.4352], ["Ga", 0.6667, 0.1667, 0.4352], ["Ga", 0.8333, 0.5, 0.4352], ["Ga", 0.0, 0.8333, 0.4352], ["Ga", 1.0, 0.3333, 0.4352], ["N", 0.0, 0.5, 0.4214], ["N", 0.1667, 0.8333, 0.4214], ["N", 0.0, 0.0, 0.4214], ["N", 0.1667, 0.3333, 0.4214], ["N", 0.3333, 0.6667, 0.4214], ["N", 0.3333, 0.1667, 0.4214], ["N", 0.5, 0.5, 0.4214], ["N", 0.6667, 0.8333, 0.4214], ["N", 0.5, 0.0, 0.4214], ["N", 0.6667, 0.3333, 0.4214], ["N", 0.8333, 0.6667, 0.4214], ["N", 0.8333, 0.1667, 0.4214], ["Ga", 0.0, 0.5, 0.3794], ["Ga", 0.1667, 0.8333, 0.3794], ["Ga", 0.0, 0.0, 0.3794], ["Ga", 0.1667, 0.3333, 0.3794], ["Ga", 0.3333, 0.6667, 0.3794], ["Ga", 0.3333, 0.1667, 0.3794], ["Ga", 0.5, 0.5, 0.3794], ["Ga", 0.6667, 0.8333, 0.3794], ["Ga", 0.5, 0.0, 0.3794], ["Ga", 0.6667, 0.3333, 0.3794], ["Ga", 0.8333, 0.6667, 0.3794], ["Ga", 0.8333, 0.1667, 0.3794], ["N", 0.1667, 0.6667, 0.3656], ["N", 0.3333, 1.0, 0.3656], ["N", 0.1667, 0.1667, 0.3656], ["N", 0.3333, 0.5, 0.3656], ["N", 0.5, 0.8333, 0.3656], ["N", 0.5, 0.3333, 0.3656], ["N", 0.6667, 0.6667, 0.3656], ["N", 0.8333, 1.0, 0.3656], ["N", 0.6667, 0.1667, 0.3656], ["N", 0.8333, 0.5, 0.3656], ["N", 0.0, 0.8333, 0.3656], ["N", 1.0, 0.3333, 0.3656], ["H", 0.3333, 1.0, 0.3437], ["H", 0.1667, 0.1667, 0.3437], ["H", 0.3333, 0.5, 0.3437], ["H", 0.5, 0.8333, 0.3437], ["H", 0.6667, 0.6667, 0.3437], ["H", 0.6667, 0.1667, 0.3437], ["H", 0.8333, 0.5, 0.3437], ["H", 0.0, 0.8333, 0.3437], ["H", 1.0, 0.3333, 0.3437], ["Ga", 0.0008, 0.5035, 0.0005], ["Ga", 0.1682, 0.8365, 1.0], ["Ga", 0.9981, 0.0031, 0.0001], ["Ga", 0.1633, 0.3355, 0.0007], ["Ga", 0.3306, 0.668, 0.9992], ["Ga", 0.3316, 0.1693, 0.9995], ["Ga", 0.5004, 0.5039, 0.9995], ["Ga", 0.6662, 0.8325, 0.9996], ["Ga", 0.4977, 0.0034, 0.0003], ["Ga", 0.6655, 0.3366, 0.0009], ["Ga", 0.8329, 0.671, 0.0013], ["Ga", 0.8285, 0.1675, 0.0008], ["N", 0.167, 0.67, 0.0139], ["N", 0.3331, 0.0044, 0.0142], ["N", 0.1646, 0.169, 0.0135], ["N", 0.3295, 0.5021, 0.0135], ["N", 0.4986, 0.8344, 0.0127], ["N", 0.497, 0.3355, 0.0139], ["N", 0.6658, 0.6685, 0.0145], ["N", 0.8314, 0.0005, 0.0138], ["N", 0.6641, 0.1679, 0.0144], ["N", 0.8346, 0.5042, 0.0141], ["N", 0.0019, 0.8385, 0.0135], ["N", 0.9965, 0.3343, 0.0138], ["Ga", 0.1671, 0.6673, 0.0557], ["Ga", 0.3335, 0.0009, 0.0558], ["Ga", 0.1668, 0.1669, 0.0556], ["Ga", 0.3331, 0.5005, 0.0555], ["Ga", 0.4999, 0.8333, 0.0552], ["Ga", 0.4994, 0.3336, 0.0555], ["Ga", 0.6662, 0.6666, 0.0559], ["Ga", 0.8331, 0.9997, 0.0557], ["Ga", 0.6663, 0.1667, 0.056], ["Ga", 0.8336, 0.5004, 0.0558], ["Ga", 0.0007, 0.8342, 0.0556], ["Ga", 0.9997, 0.3335, 0.0558], ["N", 0.0, 0.5, 0.0695], ["N", 0.1667, 0.8333, 0.0695], ["N", 0.0, 0.0, 0.0695], ["N", 0.1667, 0.3333, 0.0695], ["N", 0.3333, 0.6667, 0.0695], ["N", 0.3333, 0.1667, 0.0695], ["N", 0.5, 0.5, 0.0695], ["N", 0.6667, 0.8333, 0.0695], ["N", 0.5, 0.0, 0.0695], ["N", 0.6667, 0.3333, 0.0695], ["N", 0.8333, 0.6667, 0.0695], ["N", 0.8333, 0.1667, 0.0695], ["Ga", 0.0, 0.5, 0.1115], ["Ga", 0.1667, 0.8333, 0.1115], ["Ga", 0.0, 0.0, 0.1115], ["Ga", 0.1667, 0.3333, 0.1115], ["Ga", 0.3333, 0.6667, 0.1115], ["Ga", 0.3333, 0.1667, 0.1115], ["Ga", 0.5, 0.5, 0.1115], ["Ga", 0.6667, 0.8333, 0.1115], ["Ga", 0.5, 0.0, 0.1115], ["Ga", 0.6667, 0.3333, 0.1115], ["Ga", 0.8333, 0.6667, 0.1115], ["Ga", 0.8333, 0.1667, 0.1115], ["N", 0.1667, 0.6667, 0.1253], ["N", 0.3333, 1.0, 0.1253], ["N", 0.1667, 0.1667, 0.1253], ["N", 0.3333, 0.5, 0.1253], ["N", 0.5, 0.8333, 0.1253], ["N", 0.5, 0.3333, 0.1253], ["N", 0.6667, 0.6667, 0.1253], ["N", 0.8333, 1.0, 0.1253], ["N", 0.6667, 0.1667, 0.1253], ["N", 0.8333, 0.5, 0.1253], ["N", 0.0, 0.8333, 0.1253], ["N", 1.0, 0.3333, 0.1253], ["Ga", 0.1667, 0.6667, 0.1673], ["Ga", 0.3333, 1.0, 0.1673], ["Ga", 0.1667, 0.1667, 0.1673], ["Ga", 0.3333, 0.5, 0.1673], ["Ga", 0.5, 0.8333, 0.1673], ["Ga", 0.5, 0.3333, 0.1673], ["Ga", 0.6667, 0.6667, 0.1673], ["Ga", 0.8333, 1.0, 0.1673], ["Ga", 0.6667, 0.1667, 0.1673], ["Ga", 0.8333, 0.5, 0.1673], ["Ga", 0.0, 0.8333, 0.1673], ["Ga", 1.0, 0.3333, 0.1673], ["N", 0.0, 0.5, 0.181], ["N", 0.1667, 0.8333, 0.181], ["N", 0.0, 0.0, 0.181], ["N", 0.1667, 0.3333, 0.181], ["N", 0.3333, 0.6667, 0.181], ["N", 0.3333, 0.1667, 0.181], ["N", 0.5, 0.5, 0.181], ["N", 0.6667, 0.8333, 0.181], ["N", 0.5, 0.0, 0.181], ["N", 0.6667, 0.3333, 0.181], ["N", 0.8333, 0.6667, 0.181], ["N", 0.8333, 0.1667, 0.181], ["Ga", 0.0, 0.5, 0.2231], ["Ga", 0.1667, 0.8333, 0.2231], ["Ga", 0.0, 0.0, 0.2231], ["Ga", 0.1667, 0.3333, 0.2231], ["Ga", 0.3333, 0.6667, 0.2231], ["Ga", 0.3333, 0.1667, 0.2231], ["Ga", 0.5, 0.5, 0.2231], ["Ga", 0.6667, 0.8333, 0.2231], ["Ga", 0.5, 0.0, 0.2231], ["Ga", 0.6667, 0.3333, 0.2231], ["Ga", 0.8333, 0.6667, 0.2231], ["Ga", 0.8333, 0.1667, 0.2231], ["N", 0.1667, 0.6667, 0.2368], ["N", 0.3333, 1.0, 0.2368], ["N", 0.1667, 0.1667, 0.2368], ["N", 0.3333, 0.5, 0.2368], ["N", 0.5, 0.8333, 0.2368], ["N", 0.5, 0.3333, 0.2368], ["N", 0.6667, 0.6667, 0.2368], ["N", 0.8333, 1.0, 0.2368], ["N", 0.6667, 0.1667, 0.2368], ["N", 0.8333, 0.5, 0.2368], ["N", 0.0, 0.8333, 0.2368], ["N", 1.0, 0.3333, 0.2368], ["H", 0.3333, 1.0, 0.2587], ["H", 0.1667, 0.1667, 0.2587], ["H", 0.3333, 0.5, 0.2587], ["H", 0.5, 0.8333, 0.2587], ["H", 0.6667, 0.6667, 0.2587], ["H", 0.6667, 0.1667, 0.2587], ["H", 0.8333, 0.5, 0.2587], ["H", 0.0, 0.8333, 0.2587], ["H", 1.0, 0.3333, 0.2587], ["O", 0.1426, 0.3017, 0.6439], ["O", 0.9162, 0.6575, 0.6984], ["O", 0.3054, 0.1714, 0.8534], ["O", 0.7254, 0.6786, 0.7441], ["O", 0.9701, 0.3405, 0.9136], ["Hf", 0.505, 0.3687, 0.6663], ["O", 0.52, 0.382, 0.8058], ["O", 0.8223, 0.1724, 0.6399], ["O", 0.197, 0.8583, 0.9611], ["O", 0.7257, 0.8754, 0.8589], ["O", 0.8042, 0.8893, 0.6955], ["Hf", 0.3119, 0.6383, 0.781], ["O", 0.2066, 0.8272, 0.6415], ["O", 0.7857, 0.0731, 0.7916], ["Hf", 0.5314, 0.2085, 0.7918], ["O", 0.9927, 0.9334, 0.8586], ["Mg", 0.604, 0.9982, 0.7706], ["Hf", 0.3371, 0.3548, 0.8286], ["Hf", 0.8266, 0.811, 0.9339], ["O", 0.8213, 0.9994, 0.914], ["Hf", 0.174, 0.1449, 0.6706], ["O", 0.2432, 0.6638, 0.8199], ["O", 0.7473, 0.3347, 0.7998], ["O", 0.6061, 0.158, 0.9084], ["O", 0.4676, 0.6414, 0.7509], ["O", 0.4554, 0.3051, 0.9084], ["O", 0.3046, 0.485, 0.9167], ["O", 0.9983, 0.346, 0.8026], ["Hf", 0.1488, 0.5189, 0.9317], ["Mg", 0.8498, 0.8313, 0.7712], ["O", 0.1929, 0.7274, 0.693], ["O", 0.8963, 0.6906, 0.6418], ["Mg", 0.1216, 0.8229, 0.8877], ["Hf", 0.7938, 0.3105, 0.891], ["O", 0.7687, 0.1303, 0.8681], ["O", 0.8388, 0.6794, 0.9616], ["Mg", 0.4947, 0.6628, 0.9356], ["O", 0.6229, 0.3101, 0.8633], ["O", 0.3527, 0.2527, 0.6951], ["Hf", 0.5521, 0.5414, 0.7756], ["O", 0.9826, 0.9971, 0.6441], ["O", 0.4913, 0.4992, 0.6393], ["O", 0.9512, 0.2508, 0.7502], ["Mg", 0.6575, 0.9901, 0.9417], ["Mg", 0.9122, 0.3888, 0.7704], ["O", 0.6713, 0.8296, 0.9597], ["O", 0.1063, 0.9571, 0.687], ["O", 0.785, 0.4745, 0.9067], ["O", 0.1861, 0.8622, 0.8461], ["Mg", 0.7507, 0.4432, 0.8341], ["Hf", 0.618, 0.4902, 0.8885], ["Hf", 0.9197, 0.8211, 0.6743], ["Hf", 0.9826, 0.1732, 0.9374], ["Hf", 0.6346, 0.1625, 0.6688], ["O", 0.1483, 0.3279, 0.9597], ["Hf", 0.0524, 0.5963, 0.7209], ["O", 0.6718, 0.3443, 0.9622], ["O", 0.7629, 0.6038, 0.8537], ["O", 0.6029, 0.5688, 0.6918], ["Hf", 0.4443, 0.1405, 0.8806], ["O", 0.5588, 0.3982, 0.7488], ["O", 0.9486, 0.1323, 0.8327], ["Hf", 0.8072, 0.7836, 0.8365], ["O", 0.6338, 0.3292, 0.6958], ["O", 0.5063, 0.8448, 0.9157], ["O", 0.4563, 0.9704, 0.8622], ["Hf", 0.8811, 0.0896, 0.7241], ["O", 0.821, 0.1485, 0.9611], ["O", 0.145, 0.5849, 0.7569], ["O", 0.1791, 0.6876, 0.9093], ["Hf", 0.1505, 0.0077, 0.8267], ["Hf", 0.9213, 0.0586, 0.8731], ["Hf", 0.9892, 0.3134, 0.6658], ["O", 0.6609, 0.6623, 0.9112], ["O", 0.0073, 0.5121, 0.9608], ["Hf", 0.7965, 0.1963, 0.8254], ["O", 0.3173, 0.6729, 0.9581], ["Mg", 0.2675, 0.3555, 0.8857], ["O", 0.1837, 0.1868, 0.8031], ["O", 0.2998, 0.9875, 0.909], ["O", 0.4893, 0.7723, 0.6901], ["Mg", 0.3436, 0.3516, 0.9432], ["O", 0.0042, 0.4756, 0.6411], ["O", 0.4975, 0.0087, 0.9599], ["O", 0.5256, 0.9997, 0.6412], ["O", 0.6946, 0.7019, 0.7996], ["O", 0.3255, 0.1726, 0.9592], ["O", 0.3666, 0.4973, 0.7962], ["Mg", 0.0483, 0.6535, 0.6585], ["O", 0.463, 0.0416, 0.6912], ["Mg", 0.5151, 0.6685, 0.6575], ["O", 0.0904, 0.1795, 0.8999], ["Mg", 0.0962, 0.4721, 0.8362], ["O", 0.4846, 0.5149, 0.9614], ["Hf", 0.3623, 0.8902, 0.8246], ["O", 0.6807, 0.939, 0.7384], ["O", 0.6284, 0.3093, 0.6416], ["Hf", 0.6081, 0.7549, 0.7192], ["Mg", 0.8334, 0.5085, 0.9476], ["O", 0.5784, 0.0811, 0.8143], ["O", 0.8943, 0.3955, 0.8514], ["O", 0.786, 0.1495, 0.6906], ["O", 0.6849, 0.8202, 0.6406], ["Hf", 0.3387, 0.8501, 0.9341], ["Hf", 0.3638, 0.8426, 0.6687], ["O", 0.0154, 0.4393, 0.698], ["Mg", 0.7974, 0.9965, 0.6591], ["O", 0.9983, 0.0114, 0.9588], ["Hf", 0.9976, 0.1666, 0.7875], ["O", 0.3373, 0.2001, 0.6417], ["O", 0.0347, 0.1821, 0.6924], ["Mg", 0.6032, 0.9391, 0.8799], ["O", 0.0002, 0.8524, 0.914], ["O", 0.4316, 0.8403, 0.7856], ["O", 0.3274, 0.0339, 0.8039], ["O", 0.9677, 0.8786, 0.8052], ["O", 0.9604, 0.0198, 0.755], ["O", 0.3609, 0.6917, 0.6416], ["Hf", 0.72, 0.5136, 0.7208], ["O", 0.4606, 0.4598, 0.8626], ["Mg", 0.1609, 0.9934, 0.9401], ["Mg", 0.4703, 0.1866, 0.7207], ["Mg", 0.5134, 0.1988, 0.943], ["O", 0.8663, 0.4967, 0.7437], ["O", 0.5372, 0.1315, 0.7549], ["O", 0.2002, 0.3862, 0.8494]]}, "structure_after_r2scan": {"lattice_angstrom": [[9.567, 5.524, 0.0], [-9.567, 5.524, 0.0], [0.0, 0.0, 46.572]], "sites_fractional": [["Ga", 0.0018, 0.4946, 0.6018], ["Ga", 0.1746, 0.8349, 0.6032], ["Ga", 0.9996, 0.998, 0.6033], ["Ga", 0.1687, 0.3304, 0.6037], ["Ga", 0.3344, 0.6679, 0.6028], ["Ga", 0.3364, 0.169, 0.6023], ["Ga", 0.5012, 0.4999, 0.6001], ["Ga", 0.6692, 0.8299, 0.6019], ["Ga", 0.5054, 0.9984, 0.6016], ["Ga", 0.6646, 0.3313, 0.6018], ["Ga", 0.8421, 0.6686, 0.6034], ["Ga", 0.8341, 0.1673, 0.5999], ["N", 0.1668, 0.6647, 0.5886], ["N", 0.3392, 0.003, 0.5893], ["N", 0.1668, 0.1642, 0.5892], ["N", 0.3317, 0.4988, 0.589], ["N", 0.5031, 0.8319, 0.588], ["N", 0.5009, 0.3332, 0.5877], ["N", 0.6733, 0.6647, 0.5885], ["N", 0.8351, 0.9996, 0.5885], ["N", 0.6677, 0.1676, 0.5879], ["N", 0.8344, 0.4975, 0.5895], ["N", 0.0073, 0.8365, 0.5891], ["N", 0.0041, 0.3309, 0.588], ["Ga", 0.1669, 0.6667, 0.5469], ["Ga", 0.3339, 0.0004, 0.5471], ["Ga", 0.1663, 0.1663, 0.5472], ["Ga", 0.3322, 0.4998, 0.547], ["Ga", 0.5003, 0.833, 0.5466], ["Ga", 0.5, 0.333, 0.5462], ["Ga", 0.6682, 0.6667, 0.5467], ["Ga", 0.8338, 0.9996, 0.5467], ["Ga", 0.6663, 0.1668, 0.5462], ["Ga", 0.8334, 0.5, 0.5471], ["Ga", 0.0013, 0.8341, 0.5472], ["Ga", 0.0013, 0.3334, 0.5464], ["N", 0.0, 0.5, 0.533], ["N", 0.1667, 0.8333, 0.533], ["N", 0.0, 0.0, 0.533], ["N", 0.1667, 0.3333, 0.533], ["N", 0.3333, 0.6667, 0.533], ["N", 0.3333, 0.1667, 0.533], ["N", 0.5, 0.5, 0.533], ["N", 0.6667, 0.8333, 0.533], ["N", 0.5, 0.0, 0.533], ["N", 0.6667, 0.3333, 0.533], ["N", 0.8333, 0.6667, 0.533], ["N", 0.8333, 0.1667, 0.533], ["Ga", 0.0, 0.5, 0.4909], ["Ga", 0.1667, 0.8333, 0.4909], ["Ga", 0.0, 0.0, 0.4909], ["Ga", 0.1667, 0.3333, 0.4909], ["Ga", 0.3333, 0.6667, 0.4909], ["Ga", 0.3333, 0.1667, 0.4909], ["Ga", 0.5, 0.5, 0.4909], ["Ga", 0.6667, 0.8333, 0.4909], ["Ga", 0.5, 0.0, 0.4909], ["Ga", 0.6667, 0.3333, 0.4909], ["Ga", 0.8333, 0.6667, 0.4909], ["Ga", 0.8333, 0.1667, 0.4909], ["N", 0.1667, 0.6667, 0.4772], ["N", 0.3333, 1.0, 0.4772], ["N", 0.1667, 0.1667, 0.4772], ["N", 0.3333, 0.5, 0.4772], ["N", 0.5, 0.8333, 0.4772], ["N", 0.5, 0.3333, 0.4772], ["N", 0.6667, 0.6667, 0.4772], ["N", 0.8333, 1.0, 0.4772], ["N", 0.6667, 0.1667, 0.4772], ["N", 0.8333, 0.5, 0.4772], ["N", 0.0, 0.8333, 0.4772], ["N", 1.0, 0.3333, 0.4772], ["Ga", 0.1667, 0.6667, 0.4352], ["Ga", 0.3333, 1.0, 0.4352], ["Ga", 0.1667, 0.1667, 0.4352], ["Ga", 0.3333, 0.5, 0.4352], ["Ga", 0.5, 0.8333, 0.4352], ["Ga", 0.5, 0.3333, 0.4352], ["Ga", 0.6667, 0.6667, 0.4352], ["Ga", 0.8333, 1.0, 0.4352], ["Ga", 0.6667, 0.1667, 0.4352], ["Ga", 0.8333, 0.5, 0.4352], ["Ga", 0.0, 0.8333, 0.4352], ["Ga", 1.0, 0.3333, 0.4352], ["N", 0.0, 0.5, 0.4214], ["N", 0.1667, 0.8333, 0.4214], ["N", 0.0, 0.0, 0.4214], ["N", 0.1667, 0.3333, 0.4214], ["N", 0.3333, 0.6667, 0.4214], ["N", 0.3333, 0.1667, 0.4214], ["N", 0.5, 0.5, 0.4214], ["N", 0.6667, 0.8333, 0.4214], ["N", 0.5, 0.0, 0.4214], ["N", 0.6667, 0.3333, 0.4214], ["N", 0.8333, 0.6667, 0.4214], ["N", 0.8333, 0.1667, 0.4214], ["Ga", 0.0, 0.5, 0.3794], ["Ga", 0.1667, 0.8333, 0.3794], ["Ga", 0.0, 0.0, 0.3794], ["Ga", 0.1667, 0.3333, 0.3794], ["Ga", 0.3333, 0.6667, 0.3794], ["Ga", 0.3333, 0.1667, 0.3794], ["Ga", 0.5, 0.5, 0.3794], ["Ga", 0.6667, 0.8333, 0.3794], ["Ga", 0.5, 0.0, 0.3794], ["Ga", 0.6667, 0.3333, 0.3794], ["Ga", 0.8333, 0.6667, 0.3794], ["Ga", 0.8333, 0.1667, 0.3794], ["N", 0.1667, 0.6667, 0.3656], ["N", 0.3333, 1.0, 0.3656], ["N", 0.1667, 0.1667, 0.3656], ["N", 0.3333, 0.5, 0.3656], ["N", 0.5, 0.8333, 0.3656], ["N", 0.5, 0.3333, 0.3656], ["N", 0.6667, 0.6667, 0.3656], ["N", 0.8333, 1.0, 0.3656], ["N", 0.6667, 0.1667, 0.3656], ["N", 0.8333, 0.5, 0.3656], ["N", 0.0, 0.8333, 0.3656], ["N", 1.0, 0.3333, 0.3656], ["H", 0.3333, 1.0, 0.3437], ["H", 0.1667, 0.1667, 0.3437], ["H", 0.3333, 0.5, 0.3437], ["H", 0.5, 0.8333, 0.3437], ["H", 0.6667, 0.6667, 0.3437], ["H", 0.6667, 0.1667, 0.3437], ["H", 0.8333, 0.5, 0.3437], ["H", 0.0, 0.8333, 0.3437], ["H", 1.0, 0.3333, 0.3437], ["Ga", 0.9996, 0.5016, 0.0007], ["Ga", 0.1672, 0.8348, 0.0001], ["Ga", 0.9972, 0.0015, 0.0002], ["Ga", 0.1622, 0.3337, 0.0006], ["Ga", 0.3292, 0.666, 0.9995], ["Ga", 0.3304, 0.1674, 0.9995], ["Ga", 0.499, 0.5021, 0.9995], ["Ga", 0.6653, 0.8308, 0.9997], ["Ga", 0.4964, 0.0011, 0.0003], ["Ga", 0.6639, 0.3344, 0.001], ["Ga", 0.8317, 0.669, 0.0014], ["Ga", 0.8276, 0.1656, 0.0007], ["N", 0.1659, 0.6683, 0.014], ["N", 0.3323, 0.0028, 0.0142], ["N", 0.1638, 0.1677, 0.0135], ["N", 0.3284, 0.5004, 0.0136], ["N", 0.4977, 0.8326, 0.0127], ["N", 0.4958, 0.3339, 0.014], ["N", 0.6648, 0.6668, 0.0145], ["N", 0.8306, 0.999, 0.0139], ["N", 0.6631, 0.1658, 0.0143], ["N", 0.8334, 0.5024, 0.0141], ["N", 0.0008, 0.8367, 0.0135], ["N", 0.9956, 0.3324, 0.0139], ["Ga", 0.167, 0.6671, 0.0557], ["Ga", 0.3335, 0.0008, 0.0557], ["Ga", 0.1667, 0.1668, 0.0556], ["Ga", 0.3329, 0.5003, 0.0554], ["Ga", 0.4997, 0.8332, 0.0552], ["Ga", 0.4991, 0.3334, 0.0555], ["Ga", 0.6661, 0.6665, 0.0559], ["Ga", 0.833, 0.9996, 0.0557], ["Ga", 0.6661, 0.1664, 0.0559], ["Ga", 0.8334, 0.5003, 0.0558], ["Ga", 0.0005, 0.8341, 0.0556], ["Ga", 0.9995, 0.3332, 0.0558], ["N", 0.0, 0.5, 0.0695], ["N", 0.1667, 0.8333, 0.0695], ["N", 0.0, 0.0, 0.0695], ["N", 0.1667, 0.3333, 0.0695], ["N", 0.3333, 0.6667, 0.0695], ["N", 0.3333, 0.1667, 0.0695], ["N", 0.5, 0.5, 0.0695], ["N", 0.6667, 0.8333, 0.0695], ["N", 0.5, 0.0, 0.0695], ["N", 0.6667, 0.3333, 0.0695], ["N", 0.8333, 0.6667, 0.0695], ["N", 0.8333, 0.1667, 0.0695], ["Ga", 0.0, 0.5, 0.1115], ["Ga", 0.1667, 0.8333, 0.1115], ["Ga", 0.0, 0.0, 0.1115], ["Ga", 0.1667, 0.3333, 0.1115], ["Ga", 0.3333, 0.6667, 0.1115], ["Ga", 0.3333, 0.1667, 0.1115], ["Ga", 0.5, 0.5, 0.1115], ["Ga", 0.6667, 0.8333, 0.1115], ["Ga", 0.5, 0.0, 0.1115], ["Ga", 0.6667, 0.3333, 0.1115], ["Ga", 0.8333, 0.6667, 0.1115], ["Ga", 0.8333, 0.1667, 0.1115], ["N", 0.1667, 0.6667, 0.1253], ["N", 0.3333, 1.0, 0.1253], ["N", 0.1667, 0.1667, 0.1253], ["N", 0.3333, 0.5, 0.1253], ["N", 0.5, 0.8333, 0.1253], ["N", 0.5, 0.3333, 0.1253], ["N", 0.6667, 0.6667, 0.1253], ["N", 0.8333, 1.0, 0.1253], ["N", 0.6667, 0.1667, 0.1253], ["N", 0.8333, 0.5, 0.1253], ["N", 0.0, 0.8333, 0.1253], ["N", 1.0, 0.3333, 0.1253], ["Ga", 0.1667, 0.6667, 0.1673], ["Ga", 0.3333, 1.0, 0.1673], ["Ga", 0.1667, 0.1667, 0.1673], ["Ga", 0.3333, 0.5, 0.1673], ["Ga", 0.5, 0.8333, 0.1673], ["Ga", 0.5, 0.3333, 0.1673], ["Ga", 0.6667, 0.6667, 0.1673], ["Ga", 0.8333, 1.0, 0.1673], ["Ga", 0.6667, 0.1667, 0.1673], ["Ga", 0.8333, 0.5, 0.1673], ["Ga", 0.0, 0.8333, 0.1673], ["Ga", 1.0, 0.3333, 0.1673], ["N", 0.0, 0.5, 0.181], ["N", 0.1667, 0.8333, 0.181], ["N", 0.0, 0.0, 0.181], ["N", 0.1667, 0.3333, 0.181], ["N", 0.3333, 0.6667, 0.181], ["N", 0.3333, 0.1667, 0.181], ["N", 0.5, 0.5, 0.181], ["N", 0.6667, 0.8333, 0.181], ["N", 0.5, 0.0, 0.181], ["N", 0.6667, 0.3333, 0.181], ["N", 0.8333, 0.6667, 0.181], ["N", 0.8333, 0.1667, 0.181], ["Ga", 0.0, 0.5, 0.2231], ["Ga", 0.1667, 0.8333, 0.2231], ["Ga", 0.0, 0.0, 0.2231], ["Ga", 0.1667, 0.3333, 0.2231], ["Ga", 0.3333, 0.6667, 0.2231], ["Ga", 0.3333, 0.1667, 0.2231], ["Ga", 0.5, 0.5, 0.2231], ["Ga", 0.6667, 0.8333, 0.2231], ["Ga", 0.5, 0.0, 0.2231], ["Ga", 0.6667, 0.3333, 0.2231], ["Ga", 0.8333, 0.6667, 0.2231], ["Ga", 0.8333, 0.1667, 0.2231], ["N", 0.1667, 0.6667, 0.2368], ["N", 0.3333, 1.0, 0.2368], ["N", 0.1667, 0.1667, 0.2368], ["N", 0.3333, 0.5, 0.2368], ["N", 0.5, 0.8333, 0.2368], ["N", 0.5, 0.3333, 0.2368], ["N", 0.6667, 0.6667, 0.2368], ["N", 0.8333, 1.0, 0.2368], ["N", 0.6667, 0.1667, 0.2368], ["N", 0.8333, 0.5, 0.2368], ["N", 0.0, 0.8333, 0.2368], ["N", 1.0, 0.3333, 0.2368], ["H", 0.3333, 1.0, 0.2587], ["H", 0.1667, 0.1667, 0.2587], ["H", 0.3333, 0.5, 0.2587], ["H", 0.5, 0.8333, 0.2587], ["H", 0.6667, 0.6667, 0.2587], ["H", 0.6667, 0.1667, 0.2587], ["H", 0.8333, 0.5, 0.2587], ["H", 0.0, 0.8333, 0.2587], ["H", 1.0, 0.3333, 0.2587], ["O", 0.1458, 0.3019, 0.6439], ["O", 0.9188, 0.6556, 0.6982], ["O", 0.3049, 0.1602, 0.8531], ["O", 0.7266, 0.6727, 0.7442], ["O", 0.9682, 0.335, 0.9137], ["Hf", 0.5056, 0.3666, 0.6664], ["O", 0.5191, 0.3718, 0.8057], ["O", 0.8252, 0.1722, 0.64], ["O", 0.1941, 0.8541, 0.9612], ["O", 0.7254, 0.8658, 0.8591], ["O", 0.8047, 0.8842, 0.6954], ["Hf", 0.3142, 0.6311, 0.7808], ["O", 0.2057, 0.8258, 0.6418], ["O", 0.7849, 0.0568, 0.7927], ["Hf", 0.5286, 0.1962, 0.7921], ["O", 0.9926, 0.9247, 0.8584], ["Mg", 0.6058, 0.9889, 0.7709], ["Hf", 0.3357, 0.3454, 0.8284], ["Hf", 0.8214, 0.8048, 0.9338], ["O", 0.8185, 0.9933, 0.914], ["Hf", 0.1753, 0.1427, 0.6709], ["O", 0.2418, 0.6538, 0.8195], ["O", 0.7443, 0.3232, 0.7997], ["O", 0.6065, 0.1497, 0.9087], ["O", 0.4678, 0.6332, 0.7508], ["O", 0.4589, 0.2972, 0.909], ["O", 0.3022, 0.4801, 0.917], ["O", 0.9942, 0.3357, 0.8021], ["Hf", 0.1451, 0.5124, 0.9321], ["Mg", 0.8454, 0.828, 0.7711], ["O", 0.1947, 0.7235, 0.6932], ["O", 0.8963, 0.688, 0.6417], ["Mg", 0.1176, 0.8178, 0.8875], ["Hf", 0.7924, 0.3031, 0.8907], ["O", 0.7674, 0.1216, 0.8683], ["O", 0.8353, 0.6746, 0.9617], ["Mg", 0.4901, 0.6567, 0.9354], ["O", 0.6215, 0.3009, 0.8632], ["O", 0.353, 0.253, 0.6953], ["Hf", 0.5513, 0.5325, 0.7755], ["O", 0.9843, 0.9951, 0.644], ["O", 0.4938, 0.4987, 0.6395], ["O", 0.9412, 0.2391, 0.7504], ["Mg", 0.6545, 0.9869, 0.9413], ["Mg", 0.9041, 0.3775, 0.7701], ["O", 0.6696, 0.8261, 0.9598], ["O", 0.1074, 0.9562, 0.6878], ["O", 0.7832, 0.4663, 0.9068], ["O", 0.1832, 0.8507, 0.8458], ["Mg", 0.7473, 0.4333, 0.8337], ["Hf", 0.6169, 0.4823, 0.8884], ["Hf", 0.9221, 0.8199, 0.6742], ["Hf", 0.98, 0.1677, 0.9373], ["Hf", 0.6347, 0.1604, 0.6693], ["O", 0.1441, 0.3238, 0.9597], ["Hf", 0.0546, 0.5918, 0.7211], ["O", 0.6689, 0.3401, 0.9625], ["O", 0.7606, 0.5949, 0.8536], ["O", 0.6037, 0.5671, 0.6921], ["Hf", 0.4434, 0.132, 0.8804], ["O", 0.5603, 0.3927, 0.748], ["O", 0.9501, 0.1271, 0.8333], ["Hf", 0.8069, 0.7753, 0.8363], ["O", 0.6349, 0.3268, 0.6956], ["O", 0.5025, 0.8377, 0.916], ["O", 0.4538, 0.9608, 0.8625], ["Hf", 0.8803, 0.0819, 0.7239], ["O", 0.8191, 0.1434, 0.9611], ["O", 0.1504, 0.5826, 0.7565], ["O", 0.1746, 0.6808, 0.9098], ["Hf", 0.1503, 0.9979, 0.8262], ["Hf", 0.9206, 0.0493, 0.873], ["Hf", 0.992, 0.3119, 0.6656], ["O", 0.6575, 0.6533, 0.9113], ["O", 0.004, 0.5071, 0.9611], ["Hf", 0.7949, 0.1857, 0.8256], ["O", 0.3136, 0.6674, 0.9584], ["Mg", 0.2619, 0.3536, 0.8854], ["O", 0.1823, 0.1776, 0.8032], ["O", 0.2969, 0.9814, 0.9089], ["O", 0.4898, 0.7705, 0.6904], ["Mg", 0.3452, 0.3466, 0.9426], ["O", 0.0063, 0.4747, 0.6413], ["O", 0.4939, 0.0027, 0.96], ["O", 0.5264, 0.9987, 0.6414], ["O", 0.6925, 0.6924, 0.7997], ["O", 0.3238, 0.168, 0.9594], ["O", 0.3675, 0.4895, 0.7963], ["Mg", 0.0478, 0.651, 0.6591], ["O", 0.4636, 0.0399, 0.6916], ["Mg", 0.515, 0.6677, 0.6575], ["O", 0.0888, 0.1732, 0.9], ["Mg", 0.0929, 0.463, 0.8351], ["O", 0.4822, 0.5103, 0.9615], ["Hf", 0.3604, 0.8782, 0.8247], ["O", 0.6832, 0.9286, 0.7392], ["O", 0.6292, 0.308, 0.6416], ["Hf", 0.6069, 0.7459, 0.719], ["Mg", 0.8304, 0.5034, 0.9475], ["O", 0.5776, 0.0716, 0.8147], ["O", 0.892, 0.3867, 0.8511], ["O", 0.7819, 0.1397, 0.6907], ["O", 0.6838, 0.82, 0.6406], ["Hf", 0.3345, 0.8439, 0.9341], ["Hf", 0.364, 0.8409, 0.669], ["O", 0.0161, 0.4337, 0.6984], ["Mg", 0.7966, 0.9944, 0.6595], ["O", 0.9964, 0.0077, 0.959], ["Hf", 0.9958, 0.1576, 0.7875], ["O", 0.338, 0.198, 0.6417], ["O", 0.0351, 0.1793, 0.6924], ["Mg", 0.6018, 0.9298, 0.88], ["O", 0.996, 0.8485, 0.914], ["O", 0.4351, 0.8317, 0.7863], ["O", 0.3255, 0.0208, 0.8035], ["O", 0.9659, 0.8729, 0.8048], ["O", 0.9634, 0.0149, 0.7545], ["O", 0.3607, 0.6902, 0.6417], ["Hf", 0.7234, 0.5116, 0.7206], ["O", 0.4559, 0.4471, 0.8631], ["Mg", 0.1581, 0.9888, 0.9399], ["Mg", 0.4735, 0.1869, 0.7214], ["Mg", 0.5127, 0.1941, 0.9427], ["O", 0.8682, 0.4945, 0.7439], ["O", 0.5375, 0.123, 0.7552], ["O", 0.1992, 0.38, 0.8486]]}, "definitions": "The barrier for holes is the channel's valence edge less the insulator's, and that for electrons is the insulator's conduction edge less the channel's. By our own rule, the glass's valence edge passes over one filled level for every 20 anions, which in oxides usually puts it 0.2 to 0.7 eV under the highest, and with nitrogen can put it further. Its conduction edge passes over up to as many empty levels that are spread over fewer than ten atoms.", "run_times": ["r²SCAN and HSE06 on the channel's crystal (4 atoms): 11 s on 16 vCPUs (Intel Xeon).", "melt, quench and vibrations of the glass with PET-MAD, 6 runs (104 atoms): 1,534 to 2,556 s each on 4 vCPUs (AMD EPYC).", "r²SCAN relaxation of the glass in the DFT code, 6 runs (104 atoms): 89 to 651 s each on 16 vCPUs (AMD EPYC, Intel Xeon).", "levels of the glass in the DFT code, once with HSE06 and twice with dielectric-dependent PBE0, 6 runs (104 atoms): 507 to 1,567 s each on 16 vCPUs (AMD EPYC, Intel Xeon).", "melt and quench of the insulator on the channel with PET-MAD, 10 runs (294 atoms): 1,139 to 3,382 s each on 16 vCPUs (AMD EPYC).", "r²SCAN relaxation of the stack in the DFT code, 10 runs (384 atoms): 464 to 946 s each on 16 vCPUs (AMD EPYC, Intel Xeon)."]}